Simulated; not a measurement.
{"formula": "BaSrInSn", "space_group": "Amm2", "property": "optical response and colour of a metal", "method": {"name": "r²SCAN", "program": "dft", "known_error": "In our tests on 21 metals, its reflectance near 633 nm missed the measured one by 4 percentage points in the median, but by 19 to 28 in copper, TiN and AuAl₂, and in an earlier test by 38 in VN."}, "notes": ["The spectrum is that of independent particles, without local fields or spin–orbit coupling. The free electrons' damping isn't calculated, but taken as 0.1 eV. The transitions between bands are smeared by 0.1 eV, and their lifetimes, which would smooth peaks and dips, are left out.", "A reflectance is a flat surface's at normal incidence, and the colour is that of its mirror reflection in daylight. They and ε are means over polarisations. The film is free-standing and has that mean ε, and the sunlight is AM1.5G. The sphere is far smaller than the wavelength, and a value for a range is a mean over photon energy.", "The lowest plasmon is taken as the first energy at which ε₁ rises through zero with an ε₂ under 2, or under 5 if that zero is sharp. The strongest peak of energy loss can lie far higher. Over 8 eV ε₁ often grazes zero, so the plasmon can be many eV wide, and another zero could have counted. Its energy hasn't been tested against measurement."], "structure": {"cell": {"a": 4.743, "b": 5.057, "c": 12.803}, "sites": [["Ba", "2a", 0, 0, 0], ["Sr", "2b", 0.5, 0, 0.2776], ["In", "2b", 0.5, 0, 0.5762], ["Sn", "2a", 0, 0, 0.7171]], "relaxed_in": "r²SCAN", "starting_structure": "a calculated one from the Alexandria database"}, "values": {"unscreened_plasma_energy_of_free_electrons_eV": 1.86, "least_unscreened_plasma_energy_over_polarisations_eV": 0.6, "polarisation_of_plasmon_and_onset": "along b", "lowest_plasmon_eV": 10.19, "interband_onset_eV": 0.33, "reflectance_percent": {"450 nm": 48, "550 nm": 45, "633 nm": 43, "650 nm": 42}, "permittivity_at_633_nm": {"ε1": 7.1, "ε2": 16}, "interband_ε2": {"0.5 eV": 6.0, "0.75 eV": 6.6, "1 eV": 13, "1.25 eV": 13, "1.5 eV": 13, "2 eV": 16, "3 eV": 9.8, "5 eV": 5.2}, "colour_CIELAB": {"L*": 73, "a*": 0, "b*": -2, "C*": 2}, "sunlight_absorbed_by_an_opaque_piece_percent": 57, "daylight_through_a_10_nm_film_percent": 29, "width_of_hyperbolic_range_eV": 0.26, "absorption_of_a_small_sphere_in_water_um2_per_um3": {"400 to 700 nm": 15, "700 to 1350 nm": 5.2}, "mean_interband_ε2_from_800_to_2500_nm": 10}, "ground_state": {"method": "r²SCAN", "program": "dft", "energy_above_hull_meV_per_atom": 33, "magnetic_order": "none"}, "notes_on_the_results": {"notes": ["The free electrons' plasma energy is 1.86 eV (1.3 along a, 2.9 along b and 0.6 along c). The plasmon is given for light polarised along b, where the crystal conducts best. That polarisation's ε₁ first rises through zero at 0.84 eV, but with an ε₂ of 7.3 that is too damped to count as a plasmon. The lowest zero that is sharp, or has little loss, is the plasmon at 10.19 eV.", "Up to 8 eV, the mean ε₂ of the transitions between bands has a local peak of 16 at 1.9 eV. For light polarised along b, the ε₂ of the transitions between bands first reaches 1 at 0.33 eV. A clear window, in which it stays under 1 just above the plasmon, is looked for only where the plasmon lies under 5 eV.", "At 633 nm, by axis, ε is 1.1 + 24i along a, 6.1 + 5.0i along b and 14 + 18i along c. Depending on the polarisation, it reflects 56% along a, 25% along b and 47% along c, a contrast of 30 points by the unrounded values.", "The absorption of a small sphere of it in water has no strong, clear peak between 0.5 and 5 eV, but rises to 91 μm² per μm³ by 5 eV. The sphere's plasmon needs ε₁ near −3.5 and a small ε₂.", "From 0.3 eV, the lowest energy that is looked at, to 0.56 eV the crystal is hyperbolic: ε₁ is negative for one polarisation and positive for another, and in both larger in size than ε₂. The loss matters least at 0.34 eV, where ε is 17 + 5.4i along a, −50 + 20i along b and 15 + 1.6i along c. Its upper end is set by the negative ε₁, and just beyond it ε is −9.4 + 9.6i along b."]}, "run_times": {"this_property": ["r²SCAN single point with independent-particle optics (4 atoms, 400 k-points, 100-point k-mesh for the optics, 75 bands, k·p interpolation between the k-points): 42 s on 4 vCPUs (AMD EPYC)."]}}